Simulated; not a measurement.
{"material": "amorphous SiO₂/largely crystalline HfO₂ with an oxide layer of 75% Ta and 25% In", "family": "dipole layers between amorphous silica and largely crystalline hafnia", "design": {"dopant": "In", "codopant": "Ta", "share": 75}, "added_cations_1e14_per_cm2": {"In": 1.81, "Ta": 5.44}, "method": "Learned potentials made this structure. NEP89 quenched the two films, and PET-MAD relaxed them, and then, with every mass set to 25 u, melted the middle of the stack at 5000 K, held it at 3200 K for 4.5 ps, cooled it to 1400 K in 9 ps and then to 100 K, and relaxed it. r²SCAN at 500 eV (PAW, Γ point, dipole correction) then relaxed it for up to 12 steps, towards 0.12 eV/Å. Atoms tagged 0 stayed where the potentials put them, and those tagged 2 moved as one body. The undoped stacks' and crystalline oxides' values were calculated beforehand in the DFT code, with the same PAW files. A threshold shift is the vacuum step of a blank, which is the same stack with a layer of HfO₂, less this stack's.", "check_against_measurements": "This method missed its check: for six elements, differences between mean shifts were 0.32 V off, where 0.25 was allowed and predicting no change gives 0.44. That supports a large change's direction, and not its size. The other quantities are unchecked. No measured shift was compared for In.", "limits": "There is no silicon channel, gate metal or fixed charge, and the layer was put at the interface by hand. The potentials have no explicit long-range electrostatics. PET-MAD's energies favour large dipoles more than r²SCAN's do, so it probably exaggerates differences between layers. The slab's free faces can set its gap. The melt's height is fixed by an assumed volume for each oxide, which the added thickness mostly repeats.", "note": "This is one small glass. Its step scatters from glass to glass by 0.6 to 1.2 V, depending on the layer, so only the mean of many is a prediction. A state's shares are as the DFT code divides it among the atoms, and another division would give other shares.", "zero_of_the_shifts": "The blank only adds HfO₂ to HfO₂, which should shift nothing, yet its vacuum step lies 0.26 ± 0.05 V from that of the stack with no layer, for an unknown cause. So the zero of these shifts is unsure by about that much, and those from the blank were mostly more negative than the measured ones. This layer's mean shift is negative from the blank and positive from the stack with no layer, so the calculation doesn't show which way it moves a threshold.", "threshold_shift_of_all_cells_V": {"mean": -0.148, "standard_error": 0.063, "cells": 125, "mean_from_the_stack_with_no_layer": 0.108}, "r2SCAN": {"vacuum_step_hafnia_less_silica_eV": -3.211, "slab_gap_eV": 3.044, "highest_filled_state_shares": {"O": 0.95, "Si": 0.04, "Hf": 0.0, "Ta": 0.0, "In": 0.0}, "lowest_empty_state_shares": {"O": 0.35, "Si": 0.0, "Hf": 0.15, "Ta": 0.5, "In": 0.0}, "threshold_shift_V": 1.64, "largest_force_left_eV_per_angstrom": 0.087, "dopants": {"In": {"effective_coordination_number": 4.21, "oxygen_bond_angstrom": 2.074, "share_of_its_oxygens_on_Si": 0.57, "share_of_its_oxygens_on_Hf": 0.29}, "Ta": {"effective_coordination_number": 4.97, "oxygen_bond_angstrom": 1.931, "share_of_its_oxygens_on_Si": 0.18, "share_of_its_oxygens_on_Hf": 0.64}}, "Si_O_Si_bridges": 43, "oxygens_on_one_Si": 11, "O_O_bonds": 0}, "structure_from_the_learned_potentials": {"cell_angstrom": [10.5, 10.5, 29.0], "elements": "O Si Si O O Si Si O O Si O O O O O O Si Si O O O O O Si O O O O O Si O O Si Si Si O O O O O Si O Si O O Si O Si O O O O O O Si Si Si O Si O Si O O O O O Si Si Si O O O O O O O Hf O O Hf Hf O Hf O Hf O O Hf O O O Hf O O Hf O Hf O O Hf O O O O Hf O O O Hf Hf O O O Hf O Hf O Hf O O O Hf O Hf O Hf O O O Hf O O Hf O O Hf O Hf O O O Hf O O O Ta O O O Ta Ta O O In In O Ta O O O O Ta O O O O Ta O O O", "tags": "01110110100100100000110011110000010110001101001101000110001101001101100012212112121121211212222111121122221221122221211121122112121112212211212211111111111111111111111111", "positions_angstrom": [[3.617, 1.126, 7.171], [1.367, 6.364, 15.119], [1.486, 1.232, 10.651], [7.998, 0.96, 9.934], [2.63, 7.328, 5.344], [6.969, 5.886, 11.463], [0.672, 1.972, 13.459], [6.095, 4.151, 5.582], [7.435, 7.126, 12.403], [1.507, 3.139, 5.967], [9.418, 0.23, 5.798], [2.048, 8.342, 9.772], [2.141, 4.634, 5.728], [0.182, 6.115, 5.79], [6.118, 2.83, 9.918], [10.441, 2.784, 5.635], [6.279, 2.517, 5.772], [1.749, 6.162, 6.12], [7.219, 9.412, 6.65], [8.988, 1.961, 7.721], [1.709, 1.118, 14.277], [1.164, 2.233, 11.918], [2.459, 2.173, 5.07], [8.832, 9.543, 6.751], [0.007, 5.756, 15.791], [4.345, 8.612, 10.731], [9.023, 7.904, 10.46], [1.367, 5.825, 13.577], [9.32, 8.074, 6.355], [2.61, 7.685, 8.44], [4.846, 8.746, 6.111], [6.202, 2.205, 7.371], [6.778, 5.261, 6.572], [8.693, 8.094, 12.046], [9.443, 6.507, 6.726], [0.133, 1.152, 9.753], [6.386, 4.768, 12.478], [1.699, 2.822, 7.562], [9.465, 6.393, 8.358], [7.808, 2.2, 5.32], [0.791, 6.724, 12.301], [5.792, 6.394, 10.505], [3.26, 8.761, 5.888], [0.285, 6.006, 10.894], [5.09, 1.649, 5.055], [9.194, 1.832, 6.096], [2.694, 1.759, 9.686], [2.766, 8.873, 11.243], [9.324, 9.931, 8.25], [8.248, 5.41, 10.556], [3.969, 6.852, 8.754], [2.619, 8.9, 7.366], [6.53, 4.688, 8.072], [7.562, 2.505, 12.014], [6.846, 1.674, 10.795], [3.077, 2.262, 8.198], [6.088, 8.315, 7.017], [6.265, 6.781, 6.527], [9.441, 6.395, 9.988], [1.317, 7.976, 15.156], [3.602, 1.123, 5.54], [5.749, 0.703, 11.417], [8.343, 5.433, 6.227], [1.749, 6.509, 7.728], [1.979, 10.33, 11.264], [9.984, 7.529, 12.864], [5.746, 3.326, 8.449], [9.266, 0.897, 8.946], [5.048, 7.571, 9.719], [5.972, 8.356, 8.65], [3.092, 10.142, 5.038], [4.138, 3.494, 8.298], [3.371, 2.864, 16.686], [0.268, 7.888, 21.939], [0.317, 9.639, 23.894], [9.511, 2.569, 19.469], [1.683, 9.637, 22.419], [9.323, 9.532, 20.238], [6.761, 4.481, 18.371], [6.932, 2.631, 22.437], [0.104, 7.841, 19.837], [5.52, 0.886, 21.949], [8.417, 0.046, 14.115], [3.807, 4.818, 18.826], [9.523, 4.382, 23.529], [1.99, 0.945, 18.623], [8.376, 9.635, 23.959], [10.488, 4.33, 19.766], [9.322, 6.071, 19.852], [8.043, 4.38, 22.151], [9.687, 1.336, 13.473], [6.932, 6.132, 22.437], [3.118, 9.636, 23.953], [8.377, 6.135, 23.959], [1.682, 2.636, 22.416], [4.241, 2.557, 19.918], [7.883, 6.187, 18.29], [6.517, 9.036, 14.417], [9.584, 9.467, 15.219], [6.935, 9.633, 22.433], [9.263, 7.985, 18.093], [7.389, 0.891, 18.737], [5.562, 2.631, 23.91], [5.516, 4.38, 21.951], [1.682, 6.138, 22.419], [2.798, 7.888, 22.135], [9.13, 4.618, 17.65], [8.046, 7.883, 22.146], [9.522, 7.884, 23.529], [5.471, 4.284, 19.884], [6.376, 6.173, 20.235], [5.517, 7.876, 21.95], [8.376, 2.63, 23.962], [9.524, 0.884, 23.528], [5.562, 6.129, 23.91], [3.31, 9.772, 18.05], [0.266, 4.386, 21.938], [5.542, 0.943, 19.767], [3.749, 7.428, 18.838], [6.709, 9.65, 20.322], [0.319, 2.637, 23.895], [2.753, 2.802, 18.599], [6.711, 2.695, 20.293], [4.265, 4.385, 23.531], [5.561, 9.633, 23.9], [5.332, 8.031, 19.926], [1.371, 9.508, 20.251], [2.8, 0.885, 22.133], [6.83, 1.353, 14.229], [4.265, 7.884, 23.531], [4.577, 0.816, 17.887], [4.369, 0.428, 15.022], [0.324, 0.77, 19.756], [2.796, 4.389, 22.135], [0.318, 6.135, 23.896], [7.966, 2.784, 18.039], [0.271, 0.891, 21.937], [4.266, 0.884, 23.53], [1.395, 2.735, 20.3], [4.248, 9.776, 19.908], [8.049, 0.883, 22.142], [0.169, 8.97, 16.702], [3.119, 2.636, 23.946], [3.119, 6.138, 23.95], [2.009, 7.72, 12.116], [6.823, 3.264, 13.563], [6.395, 2.426, 16.799], [0.4, 3.356, 14.388], [3.575, 9.325, 12.898], [9.687, 4.005, 15.641], [2.455, 6.105, 18.221], [1.447, 6.143, 20.163], [1.351, 4.373, 18.252], [5.344, 10.293, 13.149], [2.479, 9.792, 14.536], [6.782, 8.058, 18.515], [4.827, 2.036, 15.884], [7.514, 9.777, 16.804], [9.928, 10.452, 18.044], [8.321, 9.6, 12.414], [2.514, 5.996, 16.308], [8.117, 9.62, 18.752], [1.261, 7.68, 18.102], [4.645, 8.763, 16.799], [8.131, 4.157, 14.619], [9.221, 2.397, 16.498], [6.388, 8.449, 16.179], [1.938, 9.918, 16.595], [7.18, 6.743, 16.414], [5.101, 3.232, 14.396]]}, "structure_after_r2SCAN": {"cell_angstrom": [10.5, 10.5, 29.0], "elements": "O Si Si O O Si Si O O Si O O O O O O Si Si O O O O O Si O O O O O Si O O Si Si Si O O O O O Si O Si O O Si O Si O O O O O O Si Si Si O Si O Si O O O O O Si Si Si O O O O O O O Hf O O Hf Hf O Hf O Hf O O Hf O O O Hf O O Hf O Hf O O Hf O O O O Hf O O O Hf Hf O O O Hf O Hf O Hf O O O Hf O Hf O Hf O O O Hf O O Hf O O Hf O Hf O O O Hf O O O Ta O O O Ta Ta O O In In O Ta O O O O Ta O O O O Ta O O O", "tags": "01110110100100100000110011110000010110001101001101000110001101001101100012212112121121211212222111121122221221122221211121122112121112212211212211111111111111111111111111", "positions_angstrom": [[3.617, 1.126, 7.171], [1.417, 6.29, 15.013], [1.507, 1.213, 10.63], [8.032, 0.97, 9.935], [2.63, 7.328, 5.344], [6.984, 5.945, 11.443], [0.7, 1.956, 13.428], [6.095, 4.151, 5.582], [7.403, 7.246, 12.323], [1.507, 3.139, 5.967], [9.418, 0.23, 5.798], [2.041, 8.335, 9.772], [2.141, 4.634, 5.728], [0.182, 6.115, 5.79], [6.125, 2.844, 9.926], [10.441, 2.784, 5.635], [6.279, 2.517, 5.772], [1.749, 6.162, 6.12], [7.219, 9.412, 6.65], [8.988, 1.961, 7.721], [1.674, 1.038, 14.254], [1.19, 2.217, 11.9], [2.459, 2.173, 5.07], [8.832, 9.543, 6.751], [0.062, 5.744, 15.753], [4.354, 8.611, 10.701], [9.096, 7.931, 10.443], [1.379, 5.75, 13.482], [9.32, 8.074, 6.355], [2.61, 7.685, 8.44], [4.846, 8.746, 6.111], [6.202, 2.205, 7.371], [6.778, 5.261, 6.572], [8.736, 8.13, 12.016], [9.443, 6.507, 6.726], [0.152, 1.135, 9.747], [6.473, 4.834, 12.507], [1.699, 2.822, 7.562], [9.465, 6.393, 8.358], [7.808, 2.2, 5.32], [0.788, 6.69, 12.246], [5.774, 6.37, 10.493], [3.26, 8.761, 5.888], [0.314, 5.984, 10.838], [5.09, 1.649, 5.055], [9.194, 1.832, 6.096], [2.719, 1.741, 9.686], [2.772, 8.852, 11.224], [9.324, 9.931, 8.25], [8.267, 5.458, 10.568], [3.969, 6.852, 8.754], [2.619, 8.9, 7.366], [6.53, 4.688, 8.072], [7.563, 2.486, 12.008], [6.865, 1.676, 10.76], [3.077, 2.262, 8.198], [6.088, 8.315, 7.017], [6.265, 6.781, 6.527], [9.469, 6.408, 9.966], [1.381, 7.9, 15.04], [3.602, 1.123, 5.54], [5.782, 0.684, 11.376], [8.343, 5.433, 6.227], [1.749, 6.509, 7.728], [1.999, 10.321, 11.276], [9.967, 7.452, 12.848], [5.746, 3.326, 8.449], [9.284, 0.897, 8.93], [5.055, 7.56, 9.699], [5.972, 8.356, 8.65], [3.092, 10.142, 5.038], [4.138, 3.494, 8.298], [3.532, 2.717, 16.559], [0.342, 7.802, 21.765], [0.391, 9.554, 23.719], [9.621, 2.46, 19.371], [1.756, 9.552, 22.244], [9.396, 9.404, 20.099], [6.864, 4.429, 18.216], [7.005, 2.545, 22.263], [0.179, 7.758, 19.677], [5.594, 0.8, 21.774], [8.448, 0.095, 14.11], [3.884, 4.753, 18.697], [9.597, 4.296, 23.355], [2.144, 0.868, 18.492], [8.449, 9.55, 23.785], [10.566, 4.261, 19.573], [9.407, 6.027, 19.745], [8.117, 4.295, 21.976], [9.662, 1.45, 13.476], [7.005, 6.046, 22.263], [3.192, 9.55, 23.779], [8.451, 6.049, 23.785], [1.756, 2.551, 22.242], [4.366, 2.465, 19.68], [7.987, 6.12, 18.156], [6.612, 9.001, 14.306], [9.735, 9.51, 15.06], [7.008, 9.547, 22.258], [9.355, 7.898, 17.936], [7.521, 0.801, 18.624], [5.635, 2.545, 23.735], [5.59, 4.295, 21.776], [1.755, 6.052, 22.244], [2.871, 7.802, 21.96], [9.284, 4.532, 17.645], [8.12, 7.797, 21.971], [9.595, 7.798, 23.354], [5.562, 4.204, 19.703], [6.467, 6.099, 20.078], [5.591, 7.791, 21.776], [8.45, 2.545, 23.788], [9.597, 0.799, 23.354], [5.636, 6.044, 23.735], [3.427, 9.644, 17.887], [0.34, 4.301, 21.763], [5.63, 0.841, 19.564], [3.823, 7.372, 18.679], [6.799, 9.544, 20.157], [0.392, 2.551, 23.72], [2.841, 2.748, 18.414], [6.812, 2.623, 20.116], [4.338, 4.299, 23.357], [5.635, 9.548, 23.726], [5.42, 7.942, 19.758], [1.462, 9.421, 20.096], [2.874, 0.8, 21.958], [6.819, 1.384, 14.289], [4.339, 7.798, 23.357], [4.76, 0.611, 17.702], [4.419, 0.348, 14.863], [0.454, 0.7, 19.575], [2.87, 4.304, 21.961], [0.391, 6.049, 23.721], [8.057, 2.705, 17.964], [0.345, 0.805, 21.763], [4.34, 0.798, 23.355], [1.498, 2.681, 20.128], [4.346, 9.688, 19.759], [8.122, 0.798, 21.968], [0.233, 8.885, 16.542], [3.193, 2.551, 23.771], [3.193, 6.052, 23.776], [1.979, 7.721, 12.106], [6.88, 3.3, 13.534], [6.495, 2.328, 16.775], [0.561, 3.348, 14.373], [3.61, 9.228, 12.834], [9.808, 3.949, 15.59], [2.532, 6.03, 18.067], [1.539, 6.035, 19.996], [1.434, 4.292, 18.052], [5.393, 10.152, 13.012], [2.502, 9.739, 14.424], [6.862, 7.986, 18.335], [5.003, 1.914, 15.726], [7.645, 9.687, 16.637], [10.037, 10.365, 17.92], [8.432, 9.652, 12.406], [2.594, 5.911, 16.16], [8.212, 9.533, 18.602], [1.338, 7.58, 17.957], [4.741, 8.613, 16.612], [8.249, 4.122, 14.589], [9.323, 2.337, 16.432], [6.498, 8.341, 16.04], [2.012, 9.813, 16.499], [7.327, 6.648, 16.273], [5.167, 3.281, 14.375]]}, "run_times": ["melt and quench of 2 cells with the learned potential PET-MAD, 64 runs (170 atoms): 2,376 to 5,275 s each on 4 vCPUs (AMD EPYC, Intel Xeon).", "r²SCAN relaxation, 128 runs (170 atoms): 103 to 959 s each on 16 vCPUs (AMD EPYC, Intel Xeon).", "HSE06 single point, 4 runs (170 atoms): 453 to 756 s each on 16 vCPUs (AMD EPYC, Intel Xeon)."]}